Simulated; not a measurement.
{"formula": "Sr2CuAu2", "space_group": "Immm", "property": "orbital make-up of the electronic states", "method": {"name": "r²SCAN, with Löwdin's projections of the states", "program": "our DFT code", "known_error": "In our tests on 61 crystals, our DFT code and VASP agreed within 0.05 eV on a centre and 1 point on a share nine times in ten, but another choice of orbitals often changes a share by 10 to 60% of itself, and typically moves a centre by 0.1 eV, or by 0.3 for an early metal's d and 0.7 for a metal's p."}, "notes": ["Our DFT code projects the states on free atoms' orbitals, made orthogonal by Löwdin's method, and our own script averages over energy, so counts and shares are approximate.", "A shell's centre is the mean energy of the middle 80% of its filled states, over all its element's atoms, and its marks are the means around their 10% and 90% points. Its count includes its share of the bonds, so a formally empty shell has one too.", "Energies are from the Fermi level, and states are counted down to −12 eV. A shell may have gaps between its marks, so its centre is a mean and needn't be a level. Weight in a distant band can pull a mark far out, and the centre too.", "Densities of states are of both spins, and are converged to about 5%, except beside narrow peaks and in dips. Those at the Fermi level are averaged over about 0.1 eV, so beside a steep edge they take in its tail.", "The empty d shell of Sr is projected on for the shares, and not for the counts.", "The d shell of Sr is wide enough to take in part of the neighbours' states, so its weight at the Fermi level can be too high.", "These states are calculated without spin–orbit coupling, which would split Au 5d."], "caution": "Some of these results are doubtful; see the notes after them.", "structure": {"cell": {"a": 4.309, "b": 6.373, "c": 9.239}, "sites": [["Sr", "4i", 0, 0, 0.3033], ["Cu", "2b", 0, 0.5, 0.5], ["Au", "4g", 0, 0.2442, 0]], "relaxed_in": "r²SCAN", "starting_structure": "a calculated one from the Open Quantum Materials Database"}, "values": {"filled_shells": {"Cu 3d": {"electrons_per_atom": 9.9, "centre_eV": -2.46, "lower_mark_eV": -3.6, "upper_mark_eV": -2.0}, "Au 5d": {"electrons_per_atom": 9.8, "centre_eV": -4.76, "lower_mark_eV": -5.3, "upper_mark_eV": -3.7}}, "states_at_the_fermi_level_per_eV_per_atom": 0.46, "mean_states_per_eV_per_atom_in_ranges_from_the_fermi_level": {"−1.5 to 0 eV": 0.36, "−0.3 to 0 eV": 0.46, "0 to 0.3 eV": 0.41, "0 to 1.5 eV": 0.62}, "shares_at_the_fermi_level_percent": {"Sr 4d": 50, "Au 5d": 5, "Cu 3d": 3, "the rest": 42}, "states_at_the_fermi_level_per_eV_per_atom_of_its_element": {"Sr 4d": 0.57, "Cu 3d": 0.076, "Au 5d": 0.056}}, "ground_state": {"method": "r²SCAN", "program": "our DFT code", "energy_above_hull_meV_per_atom": 113, "magnetic_order": "none"}, "notes_on_the_results": {"notes": ["Within 1.5 eV of the Fermi level the density of states, per eV and atom and averaged over about 0.1 eV, is highest (0.90) at +1.00 eV. Within 1.5 eV of the Fermi level it is lowest (0.31) at −0.90 eV.", "The rest of the states lies in shells that aren't named, such as most elements' outer s, or in no orbital, as between the atoms. At the Fermi level it is so large that the named shells are a poor description. Most metals' empty p shells aren't projected on, so their neighbours' counts and shares take in part of that weight."]}, "run_times": {"this_property": ["Our DFT code, r²SCAN single point with density of states, 2 runs (5 atoms, 10×10×10 k-mesh, 18×18×18 k-mesh for the density of states): 42 to 46 s each on 16 vCPUs (Intel Xeon).", "Of these, the runs added for the analysis of the shells (methods run: r²SCAN) used 11 vCPU-minutes.", "Of these, the runs added for the analysis of the Fermi level (methods run: r²SCAN) used 12 vCPU-minutes.", "A calculation may also rest on runs that weren't added for it."]}}